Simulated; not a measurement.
{"material": "anatase TiO₂ with 1 La for Ti and 1 Cl for O in 16 formula units, in the lowest arrangement found, stress-free", "wanted": "its permittivity, soft modes and gap, as a capacitor's dielectric", "series": ["anatase TiO₂ with 1 M for Ti and 1 Cl for O in 16 formula units, in the lowest arrangement found, stress-free: M changes", "anatase TiO₂ with 1 La for Ti in 16 formula units, made neutral, in the lowest arrangement found, stress-free: what makes it neutral changes", "anatase TiO₂ with n times 1 La for Ti and 1 Cl for O, in the lowest arrangement found, stress-free: the share changes"], "method": "Plane-wave PAW DFT in VASP 6.6.1 (a patched build, r10 and r13), at 0 K and without spin, in a neutral periodic cell, Ti₁₅LaO₃₁Cl. It has a cutoff of 600 eV, mostly the GW potentials, a correction for Pulay stress, and 4 k-points, moved a quarter of a step off Γ. The learned potential PET-MAD relaxed all 9 distinct arrangements of the added and missing atoms. It then searched for distortions from 196 shaken starts, and PBEsol relaxed its lowest 6 minima and went on from the lowest. The arrangements had two searches, of which the second and longer favoured symmetric ones, and replaced the first only if PBEsol put it 3 meV per formula unit lower. Each functional relaxed the atoms and the lattice itself, and went on downhill wherever a vibration at Γ was unstable, alone or with a strain, whose stiffness was taken from the learned potential. So only distortions with this cell's period were tried. PBEsol had put 4 other forms of the anatase cell, with up to 4.4% less volume, within 4 meV per formula unit of its own, so r²SCAN+rVV10 and the LDA then relaxed them too. Since the functionals then had different forms of the anatase cell, PBEsol relaxed another functional's form too. That gave no minimum of this phase over 0.5 meV per formula unit below the one that each functional already had, which may be such a form itself. Each functional's values are for the lowest minimum of this phase that it reached, to within 0.5 meV per formula unit, and any force constants that it takes from PBEsol are for PBEsol's own relaxation of that form or of its start. Force constants are by central differences: along all 141 directions in PBEsol, and along the soft and polar ones (27 in r²SCAN+rVV10 and 34 in the LDA) in the others, with PBEsol's between the rest. Optical permittivities and Born charges are by perturbation theory, which VASP doesn't have for meta-GGAs. So each permittivity that is labelled r²SCAN+rVV10 has that functional's structure and forces, but PBEsol's optical part and Born charges on that structure. For fields of 1 MV/cm, the atoms are relaxed at fixed strain under the field's forces on their zero-field Born charges, with the symmetry that the field leaves. Gaps are on a finer mesh through Γ. A hybrid's is for the r²SCAN+rVV10 structure, as PBEsol's gap there plus the hybrid's change from it on a coarse mesh. The dielectric-dependent hybrid is PBE0 with its share of exact exchange set to 1 over PBEsol's mean optical permittivity there.", "definitions": "Permittivities are relative and at fixed strain, for one domain with classical ions at 0 K, and have no part from moving walls, hopping defects or carriers. a, b and c are the conventional axes of the ideal anatase structure, as this cell deforms them. Where it shears them, values along a, b and c are along the three perpendicular directions that lie nearest to them. A mean is a third of the trace. A numerical range is for every force constant being 0.1 eV/Å² stiffer or softer, and a permittivity is given as over a value where a direction that carries a dipole is too flat to resolve. The permittivity between two fields is the change in electric displacement over the change in field, each applied to the relaxed cell. An axis's soft mode is the lowest transverse vibration that gives at least a tenth of the ions' permittivity along it, or else the one that gives most. Where several give about a tenth, a slight change in the forces can change which that is. A negative frequency is an imaginary one. A polar distortion is one that allows a polarisation which the ions on their ideal sites wouldn't, and may be only a dopant's off-centring. Shifts are from the nearest ideal sites, less the anions' mean shift. Their polarisation has no part from the electrons, and includes that of the atoms that move around a dopant or vacancy, which isn't ferroelectricity. Space groups hold within 0.012 Å, and coordinations are Hoppe's effective ones. A cell's framework is the bonds of the cations on Ti's sites, up to 1.3 times each one's mean length. The cell counts as its phase while it keeps most of the ideal framework's bonds, gains few others, and keeps roughly its shape, so it may be tilted, distorted, or rebuilt around a dopant.", "known_errors": ["Against measurements, where the first method is judged by marks that were set beforehand. In these checks alone, a cell with any polar distortion counts as having a 1/ε of 0, since none of the measured crystals is ferroelectric.", "1/ε of rutile, anatase, SnO₂ and GeO₂ at room temperature, in r²SCAN+rVV10, PBEsol and the LDA: 7 values are off by a mean 27%, 31% and 21%, or with signs −23%, −31% and −19% (mark 20%). That misses.", "1/ε of rutile, titanates and BaZrO₃ under 50 K, in r²SCAN+rVV10, PBEsol and the LDA: 6 values are off by a mean 32%, 49% and 31%, or with signs −27%, −49% and −2.7% (mark 20%). That misses.", "1/ε between undoped oxides or their axes, in r²SCAN+rVV10, PBEsol and the LDA: 20 changes are off by 23%, 24% and 26% of their mean size (mark 50%); the sign is right in 20, 20 and 20 of 20 (mark 80%). That passes. Scored again afterwards, with each polar cell's own permittivity: 20 changes are off by 24%, 26% and 26% of their mean size; the sign is right in 20, 19 and 20 of 20.", "1/ε with doping or alloying, in rutile, perovskites and MgO, where Al in rutile has only a sign, in r²SCAN+rVV10, PBEsol and the LDA: 7 changes are off by 132%, 122% and 136% of their mean size (mark 50%); the sign is right in 8, 5 and 7 of 10 (mark 80%). That misses. Scored again afterwards, with each polar cell's own permittivity: 7 changes are off by 62%, 72% and 63% of their mean size; the sign is right in 8, 6 and 7 of 10.", "SrTiO₃'s permittivity between ±1 MV/cm at room temperature, from a fit that is probably extrapolated, and which of two directions in rutile a field lowers more, in r²SCAN+rVV10, PBEsol and the LDA: 1 value is off by 39%, 54% and 17%, or with signs 39%, 54% and 17% (mark 30%); the sign is right in 1, 1 and 1 of 1 (mark 100%). That misses.", "Undoped oxides' soft modes at room temperature, in r²SCAN+rVV10, PBEsol and the LDA: 11 values are off by a mean 17%, 27% and 15%, or with signs −14%, −27% and −9% (mark 15%). That misses.", "Undoped oxides' lattice constants at room temperature, in r²SCAN+rVV10, PBEsol and the LDA: 12 values are off by a mean 0.2%, 0.3% and 1.2%, or with signs −0.2%, −0.3% and −1.2% (mark 0.5%). That passes.", "Undoped oxides' optical permittivity, which for the first method is PBEsol's on its structure, in r²SCAN+rVV10, PBEsol and the LDA: 7 values are off by a mean 15%, 16% and 15%, or with signs 15%, 16% and 15% (mark 10%). That misses.", "Undoped oxides' gaps, mostly optical ones, in HSE06, the dielectric-dependent hybrid, r²SCAN+rVV10, PBEsol and the LDA: 18 values are off by a mean 8%, 6%, 29%, 42% and 40%, or with signs −2.6%, 3.0%, −29%, −42% and −40% (mark 10%); 11 changes are off by 38%, 20%, 38%, 48% and 43% of their mean size (mark 50%); the sign is right in 10, 11, 10, 9 and 10 of 11 (mark 80%). That passes.", "A ferroelectric cell's permittivity is that of one frozen domain. So a dopant or strain that makes it more polar can lower it here, and yet raise it at room temperature, by bringing the Curie point nearer. No such permittivity has a check against measurements.", "A finer k-mesh moved a soft mode's force constant by up to 0.1 eV/Å² in rutile, anatase and SrTiO₃, which is about 3% of a permittivity of 100, and 30% of one of 1,000. Equivalent axes can differ by as much. Four cases were repeated whole on finer meshes, which moved their gaps by under 1%.", "In the first 63 repeats in Quantum ESPRESSO, with other potentials, PBEsol's 1/ε differed by a median 3%. Soft crystals differed more: KTaO₃'s permittivity was about 330 here and 2,500 there, and BaO's 109 and 75.", "A doped cell is one arrangement, and not an average over them. So the arrangement, and the cell's shape, can decide the sign of a change, and of a trend with the share.", "The learned potential slightly favours polar forms. Of the first 135 cells that were searched again from another seed, two ended lower, by 1 and 4 meV per formula unit. "], "doubts": ["Some of these results are doubtful; see the notes after them."], "optical_permittivity_along_a_b_c": {"PBEsol": [6.06, 5.87, 5.56], "LDA": [6.44, 6.73, 6.05]}, "along each form's most polarisable axis (a in r²SCAN+rVV10 and the LDA, by r²SCAN+rVV10's values; b in PBEsol)": {"static_permittivity's_numerical_range": {"PBEsol": [46.2, 49.9], "LDA": [96.2, 117]}, "permittivity_between_fields_of_±1_MV_per_cm": {"PBEsol": 46.8, "LDA": 81.5}, "polarisation_gained_in_each_field_uC_per_cm2": {"PBEsol": [4.15, 3.96], "LDA": [7.13, 7.13]}, "energy_stored_in_each_field_J_per_cm3": {"PBEsol": [2.07, 1.93], "LDA": [3.23, 3.23]}}, "its_share_of_the_ions'_permittivity": {"PBEsol": [0.1, 0.11, 0.1], "LDA": [0.18, 0.12, 0.17]}, "the_cell's_lowest_and_highest_optical_vibration_per_cm": {"PBEsol": [36, 928]}, "gap_eV": {"PBEsol": 2.18, "LDA": 1.95, "HSE06": 3.51, "dielectric-dependent hybrid": 3.42}, "dielectric-dependent_hybrid's_share_of_exact_exchange": 0.158, "space_group": {"r²SCAN+rVV10": "Pm, with a polar distortion", "PBEsol": "P1, with a polar distortion", "LDA": "Pm, with a polar distortion"}, "a_b_c_A": {"PBEsol": [3.775, 3.836, 10.372], "LDA": [3.827, 3.712, 9.834]}, "angles_deg": {"PBEsol": [92.3, 90.0, 90.0], "LDA": [89.5, 90.0, 90.0]}, "volume_per_formula_unit_A3": {"PBEsol": 37.53, "LDA": 34.92}, "polarisation_of_the_ions'_shifts_by_formal_charges_uC_per_cm2": {"PBEsol": 11.8, "LDA": 7.8}, "notes_on_the_results": {"doubts": ["The anatase cell ends in another form in PBEsol than in r²SCAN+rVV10 and the LDA, so their values are for different structures, in which some distances differ by about 2.9 Å or more, even at one volume.", "In r²SCAN+rVV10 a vibration that carries a dipole is so soft that the static permittivity along each form's most polarisable axis (a in r²SCAN+rVV10 and the LDA, by r²SCAN+rVV10's values; b in PBEsol) is uncertain by more than 20%.", "The functionals differ more than twofold on the static permittivity along each form's most polarisable axis (a in r²SCAN+rVV10 and the LDA, by r²SCAN+rVV10's values; b in PBEsol).", "In r²SCAN+rVV10, PBEsol and the LDA the cell is polar, so its permittivity may be a frozen ferroelectric's, and far from that at room temperature.", "In r²SCAN+rVV10 a vibration is so flat that the space group, and the directions of any tilts or polarisation, aren't settled."]}, "run_times": ["a search with the learned potential PET-MAD (48 atoms): 269 s on 16 vCPUs (Intel Xeon).", "a search with the learned potential PET-MAD (48 atoms): 482 s on 32 vCPUs (AMD EPYC).", "PBEsol relaxation in VASP, 11 runs (48 atoms): 240 to 1,263 s each on 32 vCPUs (AMD EPYC, Intel Xeon).", "PBEsol forces on displaced atoms in VASP, 33 runs (48 atoms): 1,197 to 3,633 s each on 32 vCPUs (AMD EPYC, Intel Xeon).", "r²SCAN+rVV10 relaxation in VASP, 16 runs (48 atoms): 586 to 2,190 s each on 32 vCPUs (AMD EPYC, Intel Xeon).", "PBEsol permittivity and Born charges by perturbation theory in VASP, 4 runs (48 atoms): 1,551 to 2,767 s each on 32 vCPUs (AMD EPYC, Intel Xeon).", "r²SCAN+rVV10 forces on displaced atoms in VASP, 17 runs (48 atoms): 922 to 2,756 s each on 32 vCPUs (AMD EPYC, Intel Xeon).", "LDA relaxation in VASP, 7 runs (48 atoms): 312 to 1,249 s each on 32 vCPUs (AMD EPYC, Intel Xeon).", "LDA forces on displaced atoms in VASP, 17 runs (48 atoms): 259 to 2,308 s each on 32 vCPUs (AMD EPYC, Intel Xeon).", "r²SCAN+rVV10 relaxation under constant forces in VASP, 3 runs (48 atoms): 834 to 1,564 s each on 32 vCPUs (AMD EPYC, Intel Xeon).", "r²SCAN+rVV10 levels on a fine mesh in VASP (48 atoms): 1,753 s on 32 vCPUs (Intel Xeon).", "PBEsol relaxation under constant forces in VASP, 2 runs (48 atoms): 265 to 623 s each on 32 vCPUs (AMD EPYC, Intel Xeon).", "PBEsol levels on a fine mesh in VASP, 3 runs (48 atoms): 701 to 1,346 s each on 32 vCPUs (AMD EPYC, Intel Xeon).", "LDA permittivity and Born charges by perturbation theory in VASP (48 atoms): 2,051 s on 32 vCPUs (AMD EPYC).", "LDA relaxation under constant forces in VASP (48 atoms): 561 s on 32 vCPUs (AMD EPYC).", "LDA levels on a fine mesh in VASP (48 atoms): 954 s on 32 vCPUs (AMD EPYC).", "HSE06 single point in VASP, 2 runs (48 atoms): 1,461 to 1,749 s each on 32 vCPUs (AMD EPYC).", "dielectric-dependent hybrid single point in VASP (48 atoms): 1,675 s on 32 vCPUs (AMD EPYC)."]}